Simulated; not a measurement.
{"subject": "Diffusion of one Sb adatom at a B step (with a triangular microfacet) of Zr(0001)", "series": ["Adatoms at a B step (with a triangular microfacet) of Zr(0001), in which the adatom changes", "Sb adatoms at a B step (with a triangular microfacet) of metals' close-packed faces, in which the substrate's metal changes"], "substrate": "The cell has Zr₁₀₈ and one adatom, in 9.55 × 22.64 Å at 90°, and is 26.2 Å high. It was cut from the hcp crystal (a = 3.185 Å in PBEsol, and r²SCAN+rVV10's c/a of 1.589), with close-packed rows along x, and its lowest 54 atoms are held. The slab is the vicinal (1 0 -1 8) face, whose straight steps have no kinks and lie only four or five rows apart. The clean slab was relaxed in each semilocal method, also from one random shake, which found nothing lower by over 0.02 eV. No other reconstruction was tried, whatever the real face does.", "method": {"PBEsol": "Plane-wave PAW in the DFT code, with a cutoff of 420 eV (the middle of a smooth one), 3 × 2 k-points shifted off Γ, Gaussian smearing of 0.15 eV extrapolated to zero, and a dipole correction. Sites and saddles were run without spin, unless a test of each found a lower magnetic state. Each site and saddle is converged to 0.03 eV/Å on DFT's own forces, and each saddle's DFT curvature along its path is negative or nearly zero, unless a doubt says otherwise. Forces had an SCF tolerance of 1e-6 eV an atom, which is looser than the default. Each energy had the default, and the program's search for lower electronic states. In a magnetic slab that search keeps the order of the slab's moments.", "r²SCAN+rVV10": "Converged in the same way at its own lattice constant (+1.5%), with a cutoff of 450 eV. Its points began at PBEsol's, and it had no search of its own for other sites or paths.", "RPBE": "Converged in the same way at its own lattice constant (+2.4%), with a cutoff of 420 eV. Its points began at PBEsol's, and it had no search of its own for other sites or paths.", "search": "The learned potential PET-MAD-S v1.6.0 and then PET-OMAD-S v1.0.0, corrected to this case's 57 PBEsol points, proposed the structures. From 22 unlike places it found 8 sites and traced 5 paths between sites, and 2 exchanges with one surface atom, of which DFT followed the lowest if it came within about 0.6 eV of the hops. Every energy here is DFT's, but which sites a saddle joins, and the stability of each point in other directions, rest on that corrected potential.", "left_out": "The energies have no zero-point or thermal part, and no spin–orbit coupling. The cell is neutral, and the surface has no defects but those named."}, "known_errors": ["Against 5 measured barriers along steps, r²SCAN+rVV10's median error is 35% (0.27 eV), and against 10 measured Ehrlich–Schwoebel barriers it is 0.15 eV (120% of their mean size), with 0.68 eV the worst. PBEsol's are 39% and 136%, and RPBE's 30% and 98%. Always guessing the median measured value would err by 18% and 0.05 eV (44%), so both miss our marks. It was noticed afterwards that one measured descent probably counts from a trap at the step's brink. Counted so, r²SCAN+rVV10's median error falls to 0.10 eV (85%), which still misses. Real steps have kinks, at which descent can be easier. On flat faces, mostly of metals, r²SCAN+rVV10's barriers have a median error of 26% against 87 measurements, which misses our mark of 20%.", "Against 26 measured adsorption energies of metal atoms, nearly all on metals, r²SCAN+rVV10's median error is 26% (0.53 eV; always guessing the measured median gives 15%), and it binds too strongly in 21. That misses our mark of 10%.", "A harder search from other starts, begun on another potential, was made for 7 random cases of this sort (1 slower one had not ended, and may do worse). It changed none of 27 barriers by over 0.03 eV, and 1 more had a value in only one of the searches. Rearranged structures are only met by chance, and it met one over 0.1 eV below the usual search's lowest in none of those cases.", "In 4 random cases at steps, one more layer with a finer k-mesh and more vacuum changed barriers by a mean of 0.02 eV (4% of their mean size) and at most 0.05 eV, and adsorption energies by a mean of 0.01 eV (1% or less of their mean size) and at most 0.01 eV. It changed one case's Ehrlich–Schwoebel barriers by more, from +0.09 to -0.06 eV by a hop, and from -0.07 to -0.16 by exchange. Wider terraces weren't tried. "], "meanings": "An adsorption energy is from the clean slab and the free atom, and is negative where the atom binds. The terrace's hop runs along the step, between the first and second rows behind the edge's own. A barrier for descending counts from the lowest site at the brink, or from the terrace's if the brink has none. An Ehrlich–Schwoebel barrier is the descent's saddle less that of the terrace's hop. In an exchange the adatom takes the place of an atom of the edge, and pushes it out to the step's foot. Exchange on the terrace and along the foot isn't covered, though on some (100) faces it is the terrace's easier move.", "doubts": ["Some of these results are doubtful; see the notes after them."], "energies_eV": {"barrier for hopping on the terrace": {"PBEsol": 0.139, "r²SCAN+rVV10": 0.089, "RPBE": 0.082}, "barrier for hopping along the step's foot": {"PBEsol": 0.384, "r²SCAN+rVV10": 0.466, "RPBE": 0.362}, "barrier for descending by a hop": {"PBEsol": 0.968, "r²SCAN+rVV10": 0.898, "RPBE": 0.865}, "Ehrlich–Schwoebel barrier, by a hop": {"PBEsol": 0.854, "r²SCAN+rVV10": 0.794, "RPBE": 0.804}, "barrier for descending by exchange": {"PBEsol": 0.107, "r²SCAN+rVV10": 0.115, "RPBE": 0.081}, "Ehrlich–Schwoebel barrier, by exchange": {"PBEsol": -0.007, "r²SCAN+rVV10": 0.011, "RPBE": 0.02}, "energy at the step's foot, from the terrace": {"PBEsol": -0.763, "r²SCAN+rVV10": -0.853, "RPBE": -0.679}, "adsorption energy at the step's foot": {"PBEsol": -5.553, "r²SCAN+rVV10": -5.503, "RPBE": -4.659}}, "agreement_between_methods": ["The barrier for hopping along the step's foot spans 0.104 eV among these 3 methods, or 26% of their mean size.", "The adsorption energy at the step's foot spans 0.894 eV among these 3 methods, or 17% of their mean size.", "Of descent by a hop and descent by exchange, descent by exchange is lower in PBEsol, r²SCAN+rVV10 and RPBE."], "rates_per_second": {"about": "At 25, 100, 250 and 400 °C, for crossing one copy of that saddle from the site that its barrier counts from, by transition-state theory with no tunnelling or recrossing. Every method takes PBEsol's prefactors, which treat the adatom alone, on a held slab, as a quantum harmonic oscillator. The prefactors haven't been checked against measurements, and an error of 0.1 eV in a barrier changes a rate 49-fold at 25 °C and 5.6-fold at 400 °C.", "hopping on the terrace": {"prefactor": "2.1e12, 2.1e12, 2.1e12, 2.1e12 (from vibrations of 1.8, 2.9 and 3.8 THz at the site, and 2.5 and 3.9 THz across the saddle)", "note": "The barrier is under 3 kT from 100 °C in r²SCAN+rVV10 and RPBE, and from 400 °C in PBEsol. The motion is then no longer by separate hops, and the rate is only a scale.", "PBEsol": "9.3e9, 2.8e10, 9.5e10, 1.9e11", "r²SCAN+rVV10": "6.5e10, 1.3e11, 2.9e11, 4.5e11", "RPBE": "8.6e10, 1.6e11, 3.4e11, 5.0e11", "fastest_over_slowest": "9.2, 5.9, 3.5, 2.7"}, "hopping along the step's foot": {"prefactor": "2.5e12, 2.5e12, 2.5e12, 2.5e12 (from vibrations of 2.8, 3.5 and 3.6 THz at the site, and 3.3 and 4.2 THz across the saddle)", "PBEsol": "8.1e5, 1.6e7, 5.0e8, 3.3e9", "r²SCAN+rVV10": "3.3e4, 1.3e6, 8.1e7, 8.1e8", "RPBE": "1.9e6, 3.2e7, 8.1e8, 4.9e9", "fastest_over_slowest": "57, 25, 10, 6"}, "descending by a hop": {"prefactor": "1.6e12, 1.6e12, 1.6e12, 1.6e12 (from vibrations of 2.2, 3.0 and 3.8 THz at the site, and 3.8 and 4.2 THz across the saddle)", "PBEsol": "6.8e-5, 1.3e-1, 7.4e2, 8.8e4", "r²SCAN+rVV10": "1.0e-3, 1.2e0, 3.5e3, 3.0e5", "RPBE": "3.7e-3, 3.2e0, 7.3e3, 5.2e5", "fastest_over_slowest": "55, 25, 9.8, 5.9"}, "descending by exchange": {"prefactor": "2.1e12, 2.1e12, 2.1e12, 2.1e12 (assumed to be that for hopping on the terrace, so these rates may be tenfold off or more)", "note": "The barrier is under 3 kT from 100 °C in RPBE, and from 250 °C in PBEsol and r²SCAN+rVV10. The motion is then no longer by separate hops, and the rate is only a scale.", "PBEsol": "3.2e10, 7.5e10, 1.9e11, 3.3e11", "r²SCAN+rVV10": "2.4e10, 5.8e10, 1.6e11, 2.9e11", "RPBE": "8.9e10, 1.7e11, 3.4e11, 5.1e11", "fastest_over_slowest": "3.8, 2.9, 2.1, 1.8"}}, "sites_and_saddles_in_PBEsol": {"terrace site": {"nearest_neighbours_A": "1 Zr at 2.84, 1 Zr at 2.85, 1 Zr at 3.13, 1 Zr at 3.14", "distance_beyond_the_edge's_row_A": -4.03, "height_over_the_edge's_row_A": 2.07, "most_displaced_atom_of_the_slab": "Zr, by 0.35 Å", "adatom's_Hirshfeld_moment_muB": 0.0, "change_in_the_work_function_eV": 0.08, "atoms_around_the_adatom_A": "Sb 0.00 0.00 0.00; Zr -0.89 -1.23 -2.40; Zr 0.98 2.01 -1.76; Zr -2.25 1.60 -1.48; Zr 2.18 -0.99 -2.03; Zr 0.76 0.33 -4.40"}, "saddle on the terrace": {"energy_over_the_terrace_site_eV": 0.139, "nearest_neighbours_A": "1 Zr at 2.81, 2 Zr at 2.95", "distance_beyond_the_edge's_row_A": -4.04, "height_over_the_edge's_row_A": 2.14, "most_displaced_atom_of_the_slab": "Zr, by 0.32 Å", "adatom's_Hirshfeld_moment_muB": 0.0, "change_in_the_work_function_eV": 0.1, "adatom's_rough_share_of_the_motion_along_the_path": 0.55, "atoms_around_the_adatom_A": "Sb 0.00 0.00 0.00; Zr 0.00 -1.23 -2.53; Zr -1.59 1.84 -1.67; Zr 1.60 1.84 -1.67; Zr -3.10 -0.99 -2.14; Zr 3.10 -0.99 -2.14"}, "site at the brink": {"energy_over_the_terrace_site_eV": 0.026, "nearest_neighbours_A": "1 Zr at 2.85, 1 Zr at 2.86, 1 Zr at 3.04, 1 Zr at 3.10", "distance_beyond_the_edge's_row_A": -1.2, "height_over_the_edge's_row_A": 1.99, "most_displaced_atom_of_the_slab": "Zr, by 0.52 Å", "adatom's_Hirshfeld_moment_muB": 0.0, "change_in_the_work_function_eV": 0.17, "atoms_around_the_adatom_A": "Sb 0.00 0.00 0.00; Zr -1.11 1.92 -1.79; Zr 0.97 -1.30 -2.35; Zr 2.08 1.49 -1.64; Zr -2.19 -0.96 -1.96; Zr -0.59 0.22 -4.33"}, "saddle of the descent by a hop": {"energy_over_the_terrace_site_eV": 0.994, "nearest_neighbours_A": "2 Zr at 2.75", "distance_beyond_the_edge's_row_A": 0.74, "height_over_the_edge's_row_A": 1.51, "most_displaced_atom_of_the_slab": "Zr, by 0.53 Å", "adatom's_Hirshfeld_moment_muB": 0.0, "change_in_the_work_function_eV": 0.24, "adatom's_rough_share_of_the_motion_along_the_path": 0.95, "atoms_around_the_adatom_A": "Sb 0.00 0.00 0.00; Zr 2.09 -0.51 -1.70; Zr -2.09 -0.52 -1.71; Zr 0.01 -2.78 -2.02; Zr 0.00 0.72 -3.49; Zr -1.60 3.54 -3.06; Zr 1.61 3.53 -3.06"}, "saddle of the descent by exchange": {"energy_over_the_terrace_site_eV": 0.132, "nearest_neighbours_A": "1 Zr at 2.83, 1 Zr at 2.86, 1 Zr at 3.04, 1 Zr at 3.07", "distance_beyond_the_edge's_row_A": -1.06, "height_over_the_edge's_row_A": 1.85, "most_displaced_atom_of_the_slab": "Zr, by 0.90 Å, with its neighbours 1 Sb at 2.83, 1 Zr at 2.86, 1 Zr at 2.93, 1 Zr at 3.12, 1 Zr at 3.13, 1 Zr at 3.38 Å", "adatom's_Hirshfeld_moment_muB": 0.0, "change_in_the_work_function_eV": 0.12, "adatom's_rough_share_of_the_motion_along_the_path": 0.33, "atoms_around_the_adatom_A": "Sb 0.00 0.00 0.00; Zr -0.66 2.33 -1.45; Zr 1.12 -1.48 -2.18; Zr -2.08 -1.14 -1.91; Zr 2.30 1.33 -1.53; Zr -0.49 0.17 -4.05"}, "site at the step's foot": {"energy_over_the_terrace_site_eV": -0.763, "nearest_neighbours_A": "4 Zr at 2.95, 1 Zr at 3.07", "distance_beyond_the_edge's_row_A": 2.5, "height_over_the_edge's_row_A": 0.07, "most_displaced_atom_of_the_slab": "Zr, by 0.10 Å", "adatom's_Hirshfeld_moment_muB": 0.0, "change_in_the_work_function_eV": 0.13, "atoms_around_the_adatom_A": "Sb 0.00 0.00 0.00; Zr -1.66 -2.35 -0.63; Zr -1.62 1.44 -2.00; Zr 1.62 1.44 -2.00; Zr 1.66 -2.35 -0.63; Zr 0.00 -1.22 -2.81"}, "saddle along the step's foot": {"energy_over_the_terrace_site_eV": -0.379, "nearest_neighbours_A": "1 Zr at 2.78, 1 Zr at 2.84, 1 Zr at 3.12, 1 Zr at 3.13", "distance_beyond_the_edge's_row_A": 2.52, "height_over_the_edge's_row_A": -0.19, "most_displaced_atom_of_the_slab": "Zr, by 0.52 Å", "adatom's_Hirshfeld_moment_muB": 0.0, "change_in_the_work_function_eV": 0.04, "adatom's_rough_share_of_the_motion_along_the_path": 0.66, "atoms_around_the_adatom_A": "Sb 0.00 0.00 0.00; Zr -0.01 1.82 -2.10; Zr 0.00 -2.83 -0.25; Zr 1.55 -1.30 -2.38; Zr -1.56 -1.30 -2.37; Zr 3.12 1.36 -1.73; Zr -3.13 1.36 -1.73; Zr 3.25 -2.58 -0.37; Zr -3.26 -2.58 -0.37"}}, "clean_surface": {"work_function_eV": {"PBEsol": 3.9, "r²SCAN+rVV10": 3.82, "RPBE": 3.65}, "largest_Hirshfeld_moment_of_an_atom_muB": {"PBEsol": 0.0, "r²SCAN+rVV10": 0.97, "RPBE": 0.48}}, "free_atom": {"moment_muB": {"PBEsol": 3.0, "r²SCAN+rVV10": 3.0, "RPBE": 3.0}}, "notes_on_the_results": {"doubts": ["For the terrace site, saddle on the terrace, site at the brink, saddle of the descent by a hop, saddle of the descent by exchange, site at the step's foot, saddle along the step's foot and clean slab, the program warned in RPBE that it couldn't confirm the electronic state as the lowest.", "The clean slab is magnetic in r²SCAN+rVV10 (up to 0.97 μB on an atom) and RPBE (up to 0.48 μB on an atom), but not in PBEsol. That magnetism may be an error of the functional, which its values then carry."]}, "run_times": ["r²SCAN+rVV10 relaxation of a bulk metal in the DFT code (2 atoms): 15 s on 8 vCPUs (AMD EPYC).", "r²SCAN+rVV10 relaxation of a clean slab (108 atoms): 308 s on one H100.", "PBEsol relaxation of a bulk metal in the DFT code (2 atoms): 10 s on 8 vCPUs (AMD EPYC).", "PBEsol relaxation of a clean slab, 2 runs (108 atoms): 24 to 37 s each on one H100.", "search for sites and paths on the learned potential PET-MAD-S v1.6.0 (109 atoms): 790 s on 8 vCPUs (AMD EPYC).", "PBEsol single points that steer the search in the DFT code, 9 runs (109 atoms): 13 to 32 s each on one H100.", "search for sites and paths on the learned potential PET-OMAD-S v1.0.0, corrected to the DFT points so far, 4 runs (109 atoms): 185 to 766 s each on 8 vCPUs (AMD EPYC, Intel Xeon).", "PBEsol points that settle a minimum, and its search for lower states, in the DFT code, 4 runs (109 atoms): 42 to 51 s each on one H100.", "PBEsol points that settle a saddle, and its search for lower states, in the DFT code, 5 runs (109 atoms): 44 to 78 s each on one H100.", "PBEsol single point of a clean slab, with the search for lower states, in the DFT code (108 atoms): 32 s on one H100.", "PBEsol states of a free atom in the DFT code (1 atoms): 12 s on 8 vCPUs (AMD EPYC).", "PBEsol single points for the adatom's vibrations in the DFT code, 6 runs (109 atoms): 27 to 35 s each on one H100.", "r²SCAN+rVV10 single point of a clean slab, with the search for lower states, in the DFT code (108 atoms): 64 s on one H100.", "r²SCAN+rVV10 states of a free atom in the DFT code (1 atoms): 40 s on 8 vCPUs (AMD EPYC).", "r²SCAN+rVV10 points that settle a minimum, and its search for lower states, in the DFT code, 3 runs (109 atoms): 104 to 117 s each on one H100.", "r²SCAN+rVV10 points that settle a saddle, and its search for lower states, in the DFT code, 5 runs (109 atoms): 109 to 130 s each on one H100.", "RPBE relaxation of a bulk metal in the DFT code (2 atoms): 9 s on 8 vCPUs (AMD EPYC).", "RPBE relaxation of a clean slab, 2 runs (108 atoms): 90 to 130 s each on one H100.", "RPBE single point of a clean slab, with the search for lower states, in the DFT code (108 atoms): 110 s on one H100.", "RPBE states of a free atom in the DFT code (1 atoms): 14 s on 8 vCPUs (AMD EPYC).", "RPBE points that settle a minimum, and its search for lower states, in the DFT code, 3 runs (109 atoms): 94 to 118 s each on one H100.", "RPBE points that settle a saddle, and its search for lower states, in the DFT code, 5 runs (109 atoms): 113 to 139 s each on one H100."]}